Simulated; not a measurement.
{"formula": "Ca11Au4In9", "space_group": "Cmmm", "property": "relaxed structure and formation energy", "method": {"name": "r²SCAN", "program": "dft", "known_error": "On alloys and other crystals with few anions or none in our tests, it missed measured formation enthalpies by 0.05 eV per atom and volumes by 1.5% on average. Its competing phases and elements may have used any of our builds. Put on one zero, their energies agreed within 0.13 meV per atom in nine of ten, but about one magnetic run in fifty ended in another state."}, "notes": ["A learned potential took the relaxation's first steps, and DFT finished it. No distortion of lower symmetry was looked for, except any that an order of spins or orbitals brings, so the crystal may be unstable against one.", "The values with spin–orbit coupling rest on a further run, with no atom moved. All the others leave it out.", "The hull is built from a list of measured and predicted phases of these elements, in the same method. Most of those were relaxed by a learned potential and then loosely by DFT, which in a few left the potential's cell as it was.", "In our tests the cohesive energies of 22 transition metals missed by 0.4 eV per atom on average, and a compound carries its elements' errors in proportion.", "The states at the Fermi level are averaged over about 0.1 eV.", "A label such as Ca1 counts that element's sites, in the structure's order.", "The formation energy is relative to fcc Ca, fcc Au and tetragonal In.", "Our list of phases has no other structure of this formula, so none was compared."], "values": {"formation_energy_eV_per_atom": -0.676, "energy_above_hull_meV_per_atom": 2, "cohesive_energy_eV_per_atom": 3.1, "band_gap_eV": 0.0, "states_at_fermi_level_per_eV_per_atom": 0.44, "unenhanced_sommerfeld_coefficient_mJ_per_K2_per_mol_of_atoms": 1.04, "density_g_per_cm3": 5.95, "volume_Å3_per_atom": 26.32, "magnetic_order": "none", "formation_energy_with_spin_orbit_eV_per_atom": -0.684, "band_gap_with_spin_orbit_eV": 0.0, "states_at_fermi_level_with_spin_orbit_per_eV_per_atom": 0.41, "dimensions_of_bonding": 3, "is_polar": false, "nearest_neighbours_Å": {"Ca–Au": 2.96, "In–In": 3.05, "Au–In": 3.07, "Ca–In": 3.29}, "neighbours": {"Ca1": "8 In at 3.30 Å and 4 Ca (2 at 3.64 and 2 at 3.69 Å) [cuboctahedron]", "Ca2 and Ca4": "4 Au at 3.02 Å and 6 In at 3.41 to 3.44 Å", "Ca3": "8 In (4 at 3.40 and 4 at 3.56 Å) and 5 Ca (2 at 3.59, 1 at 3.64 and 2 at 3.69 Å)", "Ca5": "2 Au at 2.96 Å (77° apart), 6 In (2 at 3.29, 2 at 3.35 and 2 at 3.47 Å) and 4 Ca (1 at 3.47, 1 at 3.59 and 2 at 3.69 Å)", "Au": "6 Ca (2 at 2.96 and 4 at 3.02 Å) and 3 In (1 at 3.07, 1 at 3.09 and 1 at 3.29 Å)", "In1": "4 Au at 3.29 Å, 8 Ca (4 at 3.41 and 4 at 3.44 Å) and 2 In at 3.69 Å", "In2": "3 In (1 at 3.05 and 2 at 3.69 Å), 1 Au at 3.09 Å and 8 Ca at 3.35 to 3.47 Å [anticuboctahedron]", "In3": "1 Au at 3.07 Å, 3 In (1 at 3.14 and 2 at 3.69 Å) and 8 Ca at 3.29 to 3.56 Å [anticuboctahedron]"}, "shortest_distances_of_other_pairs_Å": {"Au–Au": 3.69}, "lowest_mixture_of_other_formulas": [{"formula": "CaIn", "space_group": "I4/mmm", "share_of_atoms": 0.528, "formation_energy_eV_per_atom": -0.586, "structure_is_from": "the Materials Project"}, {"formula": "Ca3Au3In", "space_group": "Pnma", "share_of_atoms": 0.389, "formation_energy_eV_per_atom": -0.821, "structure_is_from": "the Materials Project"}, {"formula": "CaIn2", "space_group": "P6_3/mmc", "share_of_atoms": 0.083, "formation_energy_eV_per_atom": -0.594, "structure_is_from": "the Materials Project"}], "energy_above_that_mixture_meV_per_atom": 2}, "structure": {"cell": {"a": 15.089, "b": 22.689, "c": 3.69}, "sites": [["Ca", "2a", 0, 0, 0], ["Ca", "4g", 0.3074, 0, 0], ["Ca", "4i", 0, 0.1604, 0], ["Ca", "4i", 0, 0.3734, 0], ["Ca", "8p", 0.2368, 0.174, 0], ["Au", "8q", 0.1544, 0.3979, 0.5], ["In", "2c", 0.5, 0, 0.5], ["In", "8q", 0.101, 0.2665, 0.5], ["In", "8q", 0.1482, 0.0693, 0.5]], "relaxed_in": "r²SCAN", "before_relaxation": {"source": "a calculated one from the Alexandria database", "space_group": "Cmmm", "cell": {"a": 15.093, "b": 22.636, "c": 3.775}, "sites": [["Ca", "2a", 0, 0, 0], ["Ca", "4g", 0.3032, 0, 0], ["Ca", "4i", 0, 0.1615, 0], ["Ca", "4i", 0, 0.3702, 0], ["Ca", "8p", 0.2387, 0.1734, 0], ["Au", "8q", 0.1523, 0.3992, 0.5], ["In", "2c", 0.5, 0, 0.5], ["In", "8q", 0.1025, 0.2644, 0.5], ["In", "8q", 0.1448, 0.0707, 0.5]]}}, "notes_on_the_results": {"notes": ["The relaxed crystal is itself among the listed phases, one from Alexandria.", "No lower state came from starting with parallel or opposed spins."]}, "run_times": {"relaxation_and_ground_state": ["The learned potential PET-MAD, first guess at the structure, which DFT may not use (24 atoms): 8 s on 4 vCPUs (AMD EPYC).", "r²SCAN single point, 2 runs (24 atoms): 38 s (56 k-points, light settings) and 2.2 min (18 k-points, spin-polarised) on 4 vCPUs (Intel Xeon).", "r²SCAN single point, 12 runs: from 12 s (24 atoms, 56 k-points, spin-polarised, light settings) to 78 s (48 atoms, 32 k-points, spin-polarised, light settings) on 16 vCPUs (Intel Xeon), summing to 6.3 min.", "r²SCAN relaxation, 2 runs (24 atoms, 4 steps): 16 s (64 k-points) and 51 s (168 k-points) on 16 vCPUs (Intel Xeon).", "r²SCAN single point with band energies (24 atoms, 99 k-points, bands at 84 k-points): 50 s on 16 vCPUs (Intel Xeon).", "r²SCAN single point with density of states (24 atoms, 32 k-points, 256-point k-mesh for the density of states): 42 s on 16 vCPUs (Intel Xeon).", "r²SCAN+SOC single point with density of states (24 atoms, 32 k-points, 256-point k-mesh for the density of states): 3.6 min on 16 vCPUs (Intel Xeon).", "Together these used 3.5 vCPU-hours."]}}